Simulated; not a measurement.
{"material": "amorphous SiO₂/largely crystalline HfO₂ with an oxide layer of U, at 10.9×10¹⁴ cations/cm²", "family": "thinner and thicker dipole layers between amorphous silica and largely crystalline hafnia", "design": {"dopant": "U", "codopant": null, "share": 50, "cations": 12}, "added_cations_1e14_per_cm2": {"U": 10.88}, "method": "Learned potentials made this structure. NEP89 quenched the two films, and PET-MAD relaxed them, and then, with every mass set to 25 u, melted the middle of the stack at 5000 K, held it at 3200 K for 4.5 ps, cooled it to 1400 K in 9 ps and then to 100 K, and relaxed it. r²SCAN at 500 eV (PAW, Γ point, dipole correction) then relaxed it for up to 12 steps, towards 0.12 eV/Å. Atoms tagged 0 stayed where the potentials put them, and those tagged 2 moved as one body. The undoped stacks' and crystalline oxides' values were calculated beforehand in the DFT code, with the same PAW files. A threshold shift is the vacuum step of a blank, which is the same stack with a layer of HfO₂, less this stack's. The blank's layer has as many cations as this one. What HSE06 adds to the blank is taken from a blank with eight. No cell was tested for whether bonds still join the silica to the hafnia.", "check_against_measurements": "At this dose the method failed its check. With La, Al and Y, mean shifts from the blank were 0.37 V off, where predicting no shift gives 0.29, though the three came out in the measured order. From the stack with no layer, which wasn't the check's zero, they were 0.20 V off. The measured values were interpolated or scaled from other doses, and the other elements and quantities are unchecked at this one. No measured shift was compared for U.", "limits": "There is no silicon channel, gate metal or fixed charge, and the layer was put at the interface by hand. The potentials have no explicit long-range electrostatics. PET-MAD's energies favour large dipoles more than r²SCAN's do, so it probably exaggerates differences between layers. The slab's free faces can set its gap. The melt's height is fixed by an assumed volume for each oxide, which the added thickness mostly repeats.", "note": "This is one small glass. Its step scatters from glass to glass by 0.6 to 1.2 V, depending on the layer, so only the mean of many is a prediction. A state's shares are as the DFT code divides it among the atoms, and another division would give other shares.", "zero_of_the_shifts": "The blank only adds HfO₂ to HfO₂, which should shift nothing, yet its vacuum step lies 0.41 ± 0.05 V from that of the stack with no layer, for an unknown cause. So the zero of these shifts is unsure by about that much, and those from the blank were mostly more negative than the measured ones. This layer's mean shift is negative from the blank and positive from the stack with no layer, so the calculation doesn't show which way it moves a threshold.", "threshold_shift_of_all_cells_V": {"mean": -0.301, "standard_error": 0.068, "cells": 117, "mean_from_the_stack_with_no_layer": 0.096}, "r2SCAN": {"vacuum_step_hafnia_less_silica_eV": -1.538, "slab_gap_eV": 1.281, "highest_filled_state_shares": {"O": 0.95, "Si": 0.0, "Hf": 0.05, "U": 0.0}, "lowest_empty_state_shares": {"O": 0.11, "Si": 0.0, "Hf": 0.0, "U": 0.89}, "threshold_shift_V": 0.392, "largest_force_left_eV_per_angstrom": 0.215, "dopants": {"U": {"effective_coordination_number": 4.27, "oxygen_bond_angstrom": 1.996, "share_of_its_oxygens_on_Si": 0.12, "share_of_its_oxygens_on_Hf": 0.52}}, "Si_O_Si_bridges": 43, "oxygens_on_one_Si": 10, "O_O_bonds": 0}, "structure_from_the_learned_potentials": {"cell_angstrom": [10.5, 10.5, 32.0], "elements": "O Si Si O O Si Si O O Si O O Si O O O O O Si O O O O O O O O O Si O O Si O O O Si Si O O O Si O O O Si O O Si O O Si Si Si O Si O O O O Si O O Si Si Si O Si Si O O O O O O Hf O Hf Hf O O O O Hf Hf O Hf O O O O O O Hf Hf O O Hf Hf O O Hf O O Hf Hf O O O O Hf Hf O O Hf O O Hf O O O O O Hf O O Hf O Hf O Hf O O O O Hf O O O Hf O O O O Hf O O O U O O O U O O O O U O O U O O O O O O O O O O U U O O O U O U U O O O O U U U O O O O O O", "tags": "011101000001011010001111010101010000000011110111101000111001010111011001112211222121221112221211221122122221111211211122121212111222221211221121111111111111111111111111111111111111111111111111", "positions_angstrom": [[0.079, 10.281, 7.404], [8.989, 4.214, 12.618], [7.321, 5.768, 10.487], [1.194, 3.542, 9.542], [1.404, 2.57, 7.2], [7.195, 3.652, 8.703], [5.028, 10.358, 6.768], [2.867, 2.865, 5.09], [10.083, 4.404, 7.423], [9.795, 4.608, 5.812], [2.537, 8.238, 8.172], [8.489, 5.088, 11.371], [1.362, 2.436, 5.578], [8.926, 9.466, 11.438], [4.876, 1.053, 10.528], [9.0, 10.304, 5.244], [7.687, 7.31, 10.453], [5.268, 10.115, 8.347], [1.043, 3.939, 8.0], [8.203, 4.44, 5.461], [8.394, 9.317, 8.92], [7.816, 3.834, 13.675], [3.572, 3.668, 10.914], [0.343, 8.879, 9.726], [4.459, 1.349, 6.464], [5.225, 7.09, 14.101], [0.972, 0.906, 5.188], [3.624, 9.439, 10.514], [0.024, 10.211, 5.766], [2.851, 8.296, 12.72], [4.045, 9.175, 6.235], [5.993, 2.116, 10.906], [6.815, 3.069, 7.244], [0.403, 8.743, 5.245], [2.076, 5.134, 7.605], [9.358, 0.05, 8.456], [3.682, 5.298, 7.827], [0.218, 3.483, 5.051], [10.279, 6.094, 5.362], [7.656, 1.917, 5.125], [4.358, 5.133, 10.858], [1.238, 10.048, 11.74], [1.484, 6.64, 9.991], [9.999, 5.063, 13.578], [0.621, 7.326, 5.985], [4.163, 5.544, 9.316], [1.608, 2.017, 11.659], [5.012, 10.064, 9.942], [6.308, 9.403, 10.63], [2.228, 7.192, 5.774], [10.496, 9.017, 11.332], [4.264, 2.882, 5.936], [7.805, 0.562, 5.99], [8.265, 0.832, 7.535], [8.915, 2.084, 10.53], [8.579, 3.1, 9.324], [7.284, 5.253, 8.926], [6.435, 10.212, 5.986], [4.238, 3.925, 7.193], [2.841, 9.69, 11.922], [4.31, 6.599, 7.073], [7.972, 0.186, 19.427], [3.308, 7.849, 6.783], [1.948, 3.442, 10.985], [1.146, 7.74, 8.874], [9.788, 0.947, 9.764], [7.058, 3.302, 5.673], [7.823, 8.896, 10.37], [6.006, 3.157, 9.69], [5.545, 3.432, 5.056], [0.199, 7.421, 7.57], [7.479, 1.484, 11.042], [0.698, 6.406, 17.563], [7.046, 7.108, 23.437], [4.331, 3.714, 25.423], [0.449, 3.717, 26.897], [6.356, 5.38, 19.63], [9.745, 5.415, 18.55], [5.746, 5.469, 24.94], [3.216, 5.464, 25.135], [2.89, 0.213, 26.946], [1.895, 3.92, 18.671], [6.994, 1.963, 26.523], [3.312, 0.458, 21.502], [8.468, 5.464, 25.135], [6.995, 8.963, 26.523], [2.656, 5.303, 20.927], [9.499, 7.552, 23.386], [0.026, 0.099, 13.914], [8.14, 7.212, 26.947], [5.7, 3.717, 26.895], [5.743, 1.967, 24.938], [0.259, 8.878, 22.639], [1.746, 8.962, 26.525], [9.866, 3.398, 18.016], [7.18, 3.486, 22.754], [1.745, 5.463, 26.526], [4.332, 7.214, 25.424], [9.825, 2.441, 14.795], [4.775, 1.982, 21.141], [1.745, 1.963, 26.523], [0.449, 0.217, 26.896], [9.642, 2.226, 21.08], [9.582, 3.714, 25.423], [9.581, 7.216, 25.423], [0.448, 7.218, 26.899], [0.494, 1.968, 24.94], [1.676, 7.739, 21.954], [9.744, 0.2, 23.359], [4.705, 7.752, 17.959], [3.494, 7.287, 21.421], [3.218, 8.963, 25.135], [9.88, 3.608, 23.24], [8.84, 4.164, 21.597], [8.14, 0.213, 26.946], [2.59, 8.66, 18.19], [5.808, 2.009, 22.877], [4.342, 0.469, 23.235], [2.89, 7.211, 26.948], [3.217, 1.966, 25.134], [10.155, 5.075, 20.396], [8.467, 8.965, 25.135], [1.702, 6.46, 12.002], [2.891, 3.713, 26.949], [6.429, 8.775, 18.338], [9.581, 0.215, 25.422], [9.225, 8.947, 21.281], [5.977, 5.277, 22.878], [3.656, 6.522, 16.585], [4.33, 0.215, 25.422], [5.698, 0.218, 26.896], [0.496, 5.468, 24.941], [8.467, 1.965, 25.133], [5.698, 7.217, 26.899], [8.076, 8.579, 19.645], [0.495, 8.967, 24.939], [7.423, 5.654, 21.403], [7.097, 0.244, 22.724], [6.996, 5.463, 26.525], [5.746, 8.967, 24.94], [4.475, 6.848, 23.061], [4.303, 0.792, 15.393], [8.141, 3.713, 26.948], [0.354, 1.839, 22.771], [3.645, 6.08, 11.895], [2.148, 2.592, 22.009], [6.698, 8.421, 21.101], [0.907, 8.669, 17.246], [2.834, 1.761, 19.584], [5.528, 0.974, 17.833], [4.792, 4.144, 18.766], [0.371, 5.76, 15.385], [4.898, 8.884, 16.26], [6.873, 3.675, 16.724], [8.305, 1.43, 17.084], [5.56, 2.657, 12.404], [1.225, 1.371, 13.626], [2.311, 8.826, 15.456], [0.225, 1.038, 18.603], [8.261, 3.054, 15.604], [8.144, 6.554, 19.009], [9.54, 2.81, 11.869], [10.39, 7.999, 15.74], [4.77, 6.845, 19.76], [3.375, 0.335, 12.945], [0.144, 7.704, 12.208], [5.138, 4.712, 21.128], [1.935, 6.338, 14.263], [4.979, 4.099, 14.856], [3.595, 2.951, 16.694], [4.764, 4.546, 16.767], [3.337, 3.556, 20.58], [1.179, 4.069, 15.96], [9.913, 8.71, 18.499], [7.74, 3.652, 19.689], [4.776, 1.96, 14.101], [1.463, 0.112, 22.159], [3.74, 7.835, 14.727], [8.932, 1.862, 19.072], [5.937, 5.33, 11.194], [1.289, 4.56, 11.912], [7.621, 9.491, 15.764], [5.943, 6.079, 17.567], [7.433, 8.857, 22.936], [1.661, 2.425, 17.582], [6.51, 10.442, 16.763], [2.583, 2.621, 13.987], [1.494, 1.101, 16.263], [4.645, 3.668, 23.358], [3.807, 9.201, 20.9], [6.682, 1.568, 14.921], [9.182, 5.185, 16.294]]}, "structure_after_r2SCAN": {"cell_angstrom": [10.5, 10.5, 32.0], "elements": "O Si Si O O Si Si O O Si O O Si O O O O O Si O O O O O O O O O Si O O Si O O O Si Si O O O Si O O O Si O O Si O O Si Si Si O Si O O O O Si O O Si Si Si O Si Si O O O O O O Hf O Hf Hf O O O O Hf Hf O Hf O O O O O O Hf Hf O O Hf Hf O O Hf O O Hf Hf O O O O Hf Hf O O Hf O O Hf O O O O O Hf O O Hf O Hf O Hf O O O O Hf O O O Hf O O O O Hf O O O U O O O U O O O O U O O U O O O O O O O O O O U U O O O U O U U O O O O U U U O O O O O O", "tags": "011101000001011010001111010101010000000011110111101000111001010111011001112211222121221112221211221122122221111211211122121212111222221211221121111111111111111111111111111111111111111111111111", "positions_angstrom": [[0.079, 10.281, 7.404], [9.007, 4.148, 12.581], [7.33, 5.733, 10.486], [1.177, 3.571, 9.542], [1.404, 2.57, 7.2], [7.161, 3.605, 8.727], [5.028, 10.358, 6.768], [2.867, 2.865, 5.09], [10.083, 4.404, 7.423], [9.795, 4.608, 5.812], [2.537, 8.238, 8.172], [8.512, 5.038, 11.353], [1.362, 2.436, 5.578], [8.911, 9.412, 11.439], [4.856, 1.004, 10.506], [9.0, 10.304, 5.244], [7.718, 7.269, 10.442], [5.268, 10.115, 8.347], [1.043, 3.939, 8.0], [8.203, 4.44, 5.461], [8.399, 9.306, 8.915], [7.784, 3.668, 13.552], [3.585, 3.675, 10.9], [0.342, 8.833, 9.731], [4.459, 1.349, 6.464], [5.258, 6.821, 14.079], [0.972, 0.906, 5.188], [3.632, 9.364, 10.552], [0.024, 10.211, 5.766], [2.83, 8.252, 12.791], [4.045, 9.175, 6.235], [5.947, 2.057, 10.982], [6.815, 3.069, 7.244], [0.403, 8.743, 5.245], [2.076, 5.134, 7.605], [9.358, 0.05, 8.456], [3.682, 5.298, 7.827], [0.218, 3.483, 5.051], [10.279, 6.094, 5.362], [7.656, 1.917, 5.125], [4.376, 5.135, 10.85], [1.21, 9.98, 11.745], [1.481, 6.6, 9.991], [9.952, 4.973, 13.625], [0.621, 7.326, 5.985], [4.19, 5.548, 9.311], [1.645, 1.972, 11.521], [4.998, 10.02, 9.935], [6.299, 9.35, 10.616], [2.228, 7.192, 5.774], [10.466, 8.941, 11.319], [4.264, 2.882, 5.936], [7.805, 0.562, 5.99], [8.265, 0.832, 7.535], [8.88, 2.037, 10.528], [8.557, 3.053, 9.33], [7.263, 5.207, 8.938], [6.435, 10.212, 5.986], [4.238, 3.925, 7.193], [2.828, 9.619, 11.941], [4.31, 6.599, 7.073], [8.052, -0.152, 19.161], [3.308, 7.849, 6.783], [1.973, 3.445, 10.943], [1.154, 7.71, 8.866], [9.782, 0.912, 9.785], [7.058, 3.302, 5.673], [7.815, 8.858, 10.35], [6.004, 3.112, 9.759], [5.545, 3.432, 5.056], [0.199, 7.421, 7.57], [7.463, 1.459, 11.094], [0.763, 6.026, 17.698], [7.027, 6.641, 23.395], [4.344, 3.232, 25.321], [0.463, 3.235, 26.795], [6.498, 5.062, 19.507], [9.794, 4.969, 18.651], [5.76, 4.987, 24.838], [3.23, 4.982, 25.033], [2.904, -0.269, 26.844], [2.559, 3.393, 18.736], [7.008, 1.481, 26.421], [3.302, -0.05, 21.333], [8.482, 4.983, 25.033], [7.009, 8.481, 26.421], [2.685, 4.838, 21.083], [9.483, 7.114, 23.253], [-0.096, 0.023, 13.869], [8.154, 6.731, 26.845], [5.713, 3.235, 26.793], [5.757, 1.485, 24.836], [0.322, 8.439, 22.571], [1.759, 8.48, 26.423], [10.413, 2.918, 18.278], [7.183, 3.004, 22.615], [1.759, 4.981, 26.424], [4.346, 6.733, 25.322], [9.976, 2.474, 14.735], [4.807, 1.549, 21.02], [1.759, 1.482, 26.421], [0.463, -0.265, 26.794], [9.676, 1.779, 20.998], [9.596, 3.232, 25.321], [9.595, 6.734, 25.321], [0.462, 6.737, 26.797], [0.508, 1.486, 24.838], [1.725, 7.332, 21.846], [9.739, -0.28, 23.256], [4.69, 7.469, 17.991], [3.546, 6.842, 21.355], [3.231, 8.481, 25.033], [9.905, 3.127, 23.167], [8.913, 3.727, 21.536], [8.154, -0.269, 26.844], [2.626, 8.212, 18.244], [5.877, 1.446, 22.803], [4.338, 0.038, 23.098], [2.904, 6.729, 26.846], [3.23, 1.484, 25.032], [10.256, 4.755, 20.493], [8.481, 8.483, 25.033], [1.677, 6.396, 11.995], [2.905, 3.231, 26.847], [6.424, 8.469, 18.326], [9.595, -0.267, 25.32], [9.232, 8.577, 21.206], [6.063, 4.836, 22.808], [3.645, 6.181, 16.569], [4.344, -0.267, 25.32], [5.712, -0.264, 26.794], [0.51, 4.987, 24.839], [8.481, 1.483, 25.031], [5.712, 6.736, 26.797], [8.085, 8.244, 19.526], [0.509, 8.486, 24.837], [7.516, 5.212, 21.354], [7.089, -0.215, 22.63], [7.01, 4.981, 26.423], [5.76, 8.485, 24.838], [4.512, 6.37, 22.976], [4.527, 0.176, 15.131], [8.155, 3.231, 26.846], [0.341, 1.352, 22.692], [3.627, 6.09, 11.863], [2.143, 2.144, 21.93], [6.765, 7.92, 21.028], [0.939, 8.217, 17.266], [2.8, 0.99, 19.518], [5.478, 0.586, 17.762], [5.198, 3.641, 18.638], [0.537, 5.259, 15.448], [4.957, 8.495, 16.245], [6.824, 3.613, 16.471], [8.352, 1.34, 16.952], [5.452, 2.452, 12.492], [1.064, 1.281, 13.373], [2.324, 8.464, 15.558], [0.288, 0.414, 18.511], [8.219, 2.856, 15.423], [8.204, 6.222, 18.969], [9.586, 2.74, 11.855], [10.46, 7.412, 15.762], [4.74, 6.371, 19.686], [3.268, 0.333, 12.915], [0.137, 7.643, 12.207], [5.244, 4.358, 21.01], [1.981, 6.046, 14.254], [4.753, 3.966, 14.817], [3.912, 2.361, 16.503], [4.705, 4.244, 16.804], [3.543, 3.18, 20.884], [1.59, 3.832, 16.196], [9.911, 8.285, 18.446], [8.067, 3.479, 19.402], [4.59, 1.824, 14.263], [1.467, -0.342, 22.04], [3.767, 7.52, 14.72], [9.147, 1.464, 18.921], [5.949, 5.32, 11.221], [1.284, 4.48, 11.946], [7.692, 9.251, 15.705], [5.92, 5.802, 17.534], [7.575, 8.353, 22.827], [2.029, 1.837, 17.757], [6.521, 10.151, 16.675], [2.438, 2.476, 14.008], [1.681, 0.697, 16.35], [4.606, 3.201, 23.144], [3.906, 8.727, 20.767], [6.612, 1.464, 14.894], [9.373, 4.606, 16.451]]}, "run_times": ["melt and quench of 2 cells with the learned potential PET-MAD, 64 runs (192 atoms): 3,184 to 7,906 s each on 4 vCPUs (AMD EPYC, Intel Xeon).", "r²SCAN relaxation, 128 runs (192 atoms): 1,016 to 10,690 s each on 16 vCPUs (AMD EPYC, Intel Xeon).", "HSE06 single point, 4 runs (192 atoms): 844 to 1,442 s each on 16 vCPUs (AMD EPYC)."]}